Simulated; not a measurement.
{"formula": "V3MoRu2", "space_group": "P4/mmm", "property": "magnetic ordering temperature, exchange couplings and magnons", "method": {"name": "r²SCAN linear response, with a classical Monte Carlo", "program": "The DFT code and UppASD 6.0.2"}, "notes": ["The spins are turned slightly, with all the electrons free to relax, and the energy is mapped on E = −Σ J e·e over pairs of unit vectors, so a positive J favours parallel spins.", "The Curie–Weiss temperature is much rougher than an ordering temperature, and can have the wrong sign where couplings compete.", "A coupling's neighbours are the number of such pairs that an atom of its first site has, on average.", "An element's sites are numbered as they come in the structure.", "The remaining notes are on the crystal's structure and ground state.", "r²SCAN can give a metal moments that are too large, or that the real one lacks, and can choose the wrong order."], "caution": "Some of these results are doubtful; see the notes after them.", "values": {"curie_temperature_K": 151, "mean_field_temperature_K": 204, "curie_weiss_temperature_K": 204, "model_keeps_the_order": true, "magnon_bandwidth_meV": 310, "mean_spins_with_what_they_induce_μB": {"V1": 0.68}, "chief_couplings": [{"pair": "V1–V1", "distance_Å": 3.01, "neighbours": 4, "J_meV": 11.4}, {"pair": "V1–V1", "distance_Å": 4.25, "neighbours": 4, "J_meV": -1.3}, {"pair": "V1–V1", "distance_Å": 6.02, "neighbours": 4, "J_meV": 0.8}, {"pair": "V1–V1", "distance_Å": 6.73, "neighbours": 8, "J_meV": -0.38}, {"pair": "V1–V1", "distance_Å": 9.02, "neighbours": 4, "J_meV": 1.0}, {"pair": "V1–V1", "distance_Å": 10.02, "neighbours": 8, "J_meV": 0.37}]}, "structure": {"cell": {"a": 3.008, "c": 9.067}, "sites": [["V", "1a", 0, 0, 0], ["V", "2g", 0, 0, 0.3351], ["Mo", "1d", 0.5, 0.5, 0.5], ["Ru", "2h", 0.5, 0.5, 0.1653]], "relaxed_in": "r²SCAN", "starting_structure": "a calculated one from the Alexandria database"}, "ground_state": {"method": "r²SCAN", "program": "dft", "energy_above_hull_meV_per_atom": 23, "magnetic_order": "ferromagnetic"}, "notes_on_the_results": {"notes": ["In this calculation it is a metal. The moment on V2 (0.11 μB) counts as induced, and not as a spin. Induced moments are by Hirshfeld's partitioning.", "All of one atom's couplings add up to: V1 +52.7 meV. The model fades them out between 12 and 24 Å, and each sum is of the faded ones, though the chief couplings are given whole.", "In the model this order is stable against every small turn, so no spiral, canting or other order lies lower.", "Moments this small change their size as they turn, which the model leaves out, so the temperatures may be wrong by a factor of two or more.", "The magnons are from linear spin-wave theory without anisotropy, and the stiffness D of ħω = Dq² is 748 meV Å². That is an exchange stiffness A of 2.5 pJ/m. But the long waves depend too much on distant couplings for that to be given as a value. The higher magnons would be broadened by the electrons' spin flips. The model holds these small moments at a fixed size, so its magnons may be far off.", "The response is on a k-mesh of 1,024 points, with a smearing of 0.1 eV.", "A metal's distant couplings converge slowly. In our test on 142 metals of up to 16 atoms, by the force theorem, a k-mesh 1.5 times as fine, with the couplings faded out by 36 Å, changed the mean-field temperature by a median 1%. It changed those stiffnesses and magnon speeds that we would give as values by a median 3%, and one in ten by over 14%, and it reversed the order's stability against small turns in 9 of the metals.", "The remaining notes are on the crystal's structure and ground state.", "Another structure of this formula, one from Alexandria in space group Cmmm, lies 17 meV per atom below the crystal."]}, "run_times": {"this_property": ["r²SCAN single point (6 atoms, 243 k-points, spin-polarised, light settings): 9 s on 4 vCPUs (Intel Xeon).", "r²SCAN single point with exchange couplings (6 atoms, 1,024 k-points, spin-polarised): 6.2 min on 4 vCPUs (Intel Xeon).", "UppASD, classical Heisenberg Monte Carlo temperature scan with the model's ground state and spin waves (1 spin and 362 couplings per cell, supercells of some thousands of spins): 4.9 min on 2 vCPUs (AMD EPYC).", "Together these used 35 vCPU-minutes."]}}